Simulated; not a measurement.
{"formula": "Sb2S3", "space_group": "P2_1/c", "property": "one free layer's structure and bands, and the energy to peel it off the crystal", "method": {"name": "r²SCAN+rVV10, with HSE06 for the gap that is marked so", "program": "dft", "known_error": "In our tests its exfoliation energies lay within the wide scatter of measurements for three crystals and 35% under the one measurement for a fourth, the gaps of 11 monolayers were on average a fifth narrower than tunnelling spectra give on a substrate (which itself narrows them), and the ionisation energies of three dichalcogenides were within 0.15 eV of the usual values on a substrate, so that with the narrow gaps their affinities came out 0.4 to 0.6 eV too large, while wide-gap BN's ionisation energy was 1.5 eV too small. Those tests were all without HSE06."}, "notes": ["Here k is in the reciprocal vectors of the layer's cell.", "The layer's other figures leave out spin–orbit coupling.", "The shortest contact between the crystal's layers is S–S.", "The layer was relaxed with about 14 Å of vacuum between its images, keeping its symmetry, and wasn't tested for distortions or unstable vibrations. Its cell is converged to about 0.3% by its stress, with any steps made between relaxations in fixed cells.", "The space group and the ground state are the bulk crystal's, as are the sizes of the errors in the later notes, though their warnings about the method hold for the layer too.", "The remaining notes are on the crystal's structure and ground state.", "The gap in r²SCAN+rVV10 is typically 20 to 30% too narrow, by our tests."], "caution": "Some of these results are doubtful; see the notes after them.", "values": {"exfoliation_energy_meV_per_Å2": 20.7, "exfoliation_energy_meV_per_atom": 110, "layer_band_gap_eV": 2.19, "layer_gap_is_direct": null, "layer_least_direct_gap_eV": 2.24, "layer_least_direct_gap_at": "Γ", "layer_band_gap_hse06_eV": 2.68, "layer_band_gap_with_spin_orbit_eV": 2.16, "layer_ionisation_energy_eV": 5.74, "layer_electron_affinity_eV": 3.55, "layer_magnetic_order": "none", "layer_thickness_between_outermost_nuclei_Å": 2.64, "layer_strain_when_freed_percent": {"least": -4.2, "greatest": 5.5}, "layer_spacing_in_the_crystal_Å": 4.91, "shortest_contact_between_layers_Å": 3.3}, "structure": {"free_layer": {"layer_group_in_its_standard_setting": "pm2_1n", "cell": {"a": 4.48, "b": 11.982, "gamma": 90.0}, "columns": ["element", "x", "y", "height_Å"], "atoms": [["Sb", 0.1354, 0.3503, -0.973], ["Sb", 0.1354, 0.6497, -0.973], ["Sb", 0.6354, 0.1497, 0.973], ["Sb", 0.6354, 0.8503, 0.973], ["S", 0.5034, 0.2001, -1.319], ["S", 0.5034, 0.7999, -1.319], ["S", 0.4685, 0.5, -0.121], ["S", 0.9685, 0.0, 0.121], ["S", 0.0034, 0.2999, 1.319], ["S", 0.0034, 0.7001, 1.319]], "relaxed_in": "r²SCAN+rVV10"}, "bulk_crystal": {"cell": {"a": 4.248, "b": 9.823, "c": 13.172, "beta": 108.32}, "sites": [["Sb", "4e", 0.1125, 0.1781, 0.4885], ["Sb", "4e", 0.3911, 0.1751, 0.7625], ["S", "4e", 0.0843, 0.6071, 0.6017], ["S", "4e", 0.3576, 0.1018, 0.348], ["S", "4e", 0.4101, 0.7072, 0.3767]], "relaxed_in": "r²SCAN+rVV10", "starting_structure": "a calculated one from the Open Quantum Materials Database"}}, "ground_state": {"method": "r²SCAN+rVV10", "program": "dft", "energy_above_hull_meV_per_atom": 34, "magnetic_order": "none"}, "notes_on_the_results": {"notes": ["The layer changes its shape when it's freed, with atoms moving by up to 0.5 Å.", "The layer's gap comes out indirect, with its valence top at a point near k = (0.3, 0.06) and its conduction bottom at Γ, but by under 0.1 eV, too little for the method to settle.", "In HSE06, by the DFT code, at the same positions and without spin–orbit coupling, the layer's gap is 2.68 eV, direct or nearly so. The crystal's gap in HSE06 is 2.22 eV.", "In the DFT code's r²SCAN+rVV10, the layer's gap is 2.16 eV with spin–orbit coupling and 2.19 eV without.", "The remaining notes are on the crystal's structure and ground state.", "The crystal lies 34 meV per atom above another structure of this formula, one from the Materials Project in space group Pnma, whose strongest bonds, judged by their lengths, form chains."]}, "run_times": {"this_property": ["r²SCAN+rVV10 single point, 11 runs (20 atoms, 36 k-points): 7 to 9 s each on 16 vCPUs (AMD EPYC), summing to 87 s.", "r²SCAN+rVV10 single point, 3 runs (10 atoms, cell with vacuum): from 12 s (10 k-points) to 18 s (12 k-points) on 4 vCPUs (AMD EPYC), summing to 46 s.", "r²SCAN+rVV10 relaxation in a fixed cell, 9 runs (10 atoms, 12 k-points, cell with vacuum): from 10 s to 17 s (both of those: 6 steps) on 16 vCPUs, summing to 1.9 min.", "r²SCAN+rVV10 single point with band energies, 4 runs (10 atoms, 10 k-points, cell with vacuum): from 11 s (bands at 21 k-points) to 19 s (bands at 33 k-points) on 16 vCPUs (AMD EPYC), summing to 63 s.", "HSE06 single point with band energies, 2 runs: 25 s (10 atoms, 10 k-points, bands at 2 k-points, cell with vacuum) and 38 s (20 atoms, 24 k-points, bands at 1 k-point) on 32 vCPUs.", "r²SCAN+rVV10+SOC single point with band energies (10 atoms, 8 k-points, bands at 14 k-points, cell with vacuum): 29 s on 16 vCPUs (AMD EPYC).", "Together these used 1.9 vCPU-hours."]}}